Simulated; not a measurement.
{"material": "amorphous Nb₀.₅Sc₀.₅O₁.₂₂N₀.₅₂ on GaN", "family": "amorphous insulators on GaN and silicon carbide", "design": {"channel": "GaN", "host": "Sc", "guest": "Nb", "share": 0.5, "nitrogen": 0.3}, "what": "one cell of amorphous Nb₀.₅Sc₀.₅O₁.₂₂N₀.₅₂", "formula": "Nb19Sc19N20O46", "method": "Quenched from the melt with the learned potential PET-MAD, which also gave the vibrations, and relaxed with its cell in r²SCAN (our DFT code). The gap with vibrations is from one snapshot, so its difference from the gap at rest is noisy. A gap is at Γ. It passes over one filled level for every 20 anions, and up to as many empty ones that are spread over fewer than ten atoms. The optical permittivity is from r²SCAN in VASP.", "check_against_measurements": {"summary": "Barriers for holes were compared with 18 photoemission values from three groups, mostly of simple oxides on GaN. A change of insulator within one group's values was 0.63 eV off, against 1.03 eV for predicting no change, but among the metal oxides alone it was hardly better than predicting no change. Barriers for electrons failed the same check (1.6 eV off, no better than no change), and oxynitrides, the interface's own dipole and the other properties are unchecked.", "properties": {"barrier for holes": {"bar": "missed, with an error in a change of 0.63 eV, where 0.5 was allowed and predicting no change gives 1.03", "least_change_taken_as_resolved": "0.65 eV"}}, "failed": {"barrier for electrons": "an error in a change of 1.63 eV, against a bar of 0.50 and 1.60 for predicting no change"}}, "caveats": ["The hybrid's gaps of these glasses can miss those of real films by about 2 eV either way. Silica's is 9.9 eV against a measured 8.9 (Afanas'ev and Stesmans, 2000), and MgO's barriers on GaN are 2.3 eV for holes and 0.1 for electrons, against a measured 1.2 and 2.8 (Supardan and colleagues, 2019)."], "caution": "Some of these results are doubtful; see the notes after them.", "quench_ps": 14.4, "partly_crystallised": false, "gap_ev": {"r2scan": 2.881, "hse06": 3.716, "dielectric_dependent_pbe0": 3.948, "dielectric_dependent_pbe0_with_vibrations": 3.642}, "cations": {"Nb": {"anions_around": 5.316, "median_bond_angstrom": 1.972}, "Sc": {"anions_around": 5.947, "median_bond_angstrom": 2.145}}, "largest_force_left_ev_angstrom": 0.056, "structure_from_learned_potential": {"lattice_angstrom": [[11.232, 0.0, 0.0], [0.0, 11.232, 0.0], [0.0, 0.0, 11.232]], "sites_fractional": [["O", 0.4738, 0.2421, 0.3768], ["Nb", 0.2159, 0.5011, 0.4746], ["Nb", 0.8331, 0.8402, 0.7946], ["Nb", 0.9148, 0.4148, 0.5874], ["O", 0.9263, 0.8465, 0.1354], ["O", 0.2864, 0.5852, 0.6068], ["O", 0.1691, 0.8772, 0.5895], ["Nb", 0.3711, 0.8489, 0.8831], ["Nb", 0.1697, 0.143, 0.1946], ["Sc", 0.0789, 0.7669, 0.0342], ["O", 0.438, 0.8867, 0.5341], ["N", 0.5584, 0.6178, 0.4974], ["Nb", 0.7722, 0.4608, 0.0477], ["Sc", 0.9285, 0.1368, 0.6968], ["O", 0.8739, 0.3844, 0.1758], ["O", 0.3819, 0.7349, 0.7533], ["O", 0.4708, 0.8751, 0.0161], ["O", 0.8923, 0.9529, 0.6868], ["Sc", 0.77, 0.8021, 0.0593], ["O", 0.0313, 0.602, 0.0707], ["Sc", 0.4799, 0.3018, 0.9175], ["Nb", 0.1359, 0.0376, 0.5692], ["O", 0.912, 0.3502, 0.4297], ["O", 0.2249, 0.3541, 0.5477], ["N", 0.9446, 0.7905, 0.9055], ["Sc", 0.3047, 0.7667, 0.5884], ["O", 0.6956, 0.0202, 0.5528], ["Sc", 0.7549, 0.3818, 0.3175], ["O", 0.8978, 0.1939, 0.8687], ["Nb", 0.6847, 0.656, 0.6159], ["N", 0.2359, 0.4908, 0.122], ["O", 0.8342, 0.6847, 0.7284], ["Sc", 0.7564, 0.3023, 0.8263], ["N", 0.3459, 0.2249, 0.7841], ["O", 0.1131, 0.0925, 0.7274], ["N", 0.9828, 0.0823, 0.5166], ["N", 0.4815, 0.9586, 0.7904], ["Nb", 0.0781, 0.4744, 0.1876], ["O", 0.3347, 0.1444, 0.2382], ["O", 0.6652, 0.8229, 0.6656], ["N", 0.0949, 0.5338, 0.8378], ["Sc", 0.2075, 0.1335, 0.878], ["Sc", 0.6672, 0.6583, 0.333], ["O", 0.77, 0.1873, 0.3751], ["O", 0.5849, 0.495, 0.2795], ["N", 0.4748, 0.1408, 0.0314], ["Nb", 0.4901, 0.2174, 0.1745], ["O", 0.6624, 0.2468, 0.1886], ["O", 0.9864, 0.8079, 0.413], ["Nb", 0.4158, 0.0882, 0.4124], ["O", 0.769, 0.7512, 0.4628], ["N", 0.085, 0.0459, 0.3048], ["Sc", 0.4275, 0.5488, 0.7274], ["N", 0.775, 0.6209, 0.0098], ["O", 0.2513, 0.7139, 0.9627], ["N", 0.1329, 0.2985, 0.9363], ["O", 0.8027, 0.544, 0.5469], ["N", 0.1502, 0.822, 0.2009], ["N", 0.2707, 0.1197, 0.4966], ["Nb", 0.0083, 0.8952, 0.2742], ["N", 0.3727, 0.4775, 0.8852], ["N", 0.4938, 0.123, 0.5728], ["O", 0.6796, 0.9861, 0.1013], ["O", 0.8136, 0.5664, 0.3081], ["O", 0.0327, 0.5288, 0.5544], ["Nb", 0.2916, 0.7827, 0.283], ["Sc", 0.9564, 0.1851, 0.3608], ["Sc", 0.5285, 0.8976, 0.1845], ["Sc", 0.6651, 0.2007, 0.5274], ["N", 0.9008, 0.4091, 0.9541], ["O", 0.4508, 0.3626, 0.1058], ["Nb", 0.7399, 0.0849, 0.2294], ["Sc", 0.8337, 0.919, 0.5028], ["O", 0.4086, 0.698, 0.2028], ["Nb", 0.0341, 0.3777, 0.8312], ["O", 0.7144, 0.8903, 0.9021], ["Nb", 0.5466, 0.957, 0.6353], ["O", 0.3781, 0.9236, 0.3076], ["N", 0.4607, 0.3915, 0.614], ["O", 0.6579, 0.3715, 0.4679], ["Nb", 0.3611, 0.2518, 0.6237], ["O", 0.6486, 0.3892, 0.9522], ["O", 0.6184, 0.1862, 0.8428], ["Nb", 0.2338, 0.5386, 0.9517], ["N", 0.0921, 0.5388, 0.3362], ["O", 0.2466, 0.9502, 0.8907], ["O", 0.5636, 0.0495, 0.2869], ["O", 0.1162, 0.096, 0.0446], ["O", 0.7899, 0.2489, 0.6474], ["O", 0.8328, 0.9709, 0.3249], ["Sc", 0.9265, 0.6306, 0.4275], ["O", 0.0233, 0.3044, 0.6698], ["O", 0.6048, 0.5804, 0.736], ["O", 0.8591, 0.4483, 0.7492], ["Sc", 0.9694, 0.2446, 0.0458], ["Sc", 0.5878, 0.0321, 0.9294], ["Nb", 0.5095, 0.4594, 0.4576], ["N", 0.0842, 0.2842, 0.2152], ["N", 0.353, 0.4774, 0.3735], ["O", 0.882, 0.1353, 0.1629], ["Sc", 0.4087, 0.5119, 0.2019], ["O", 0.254, 0.7096, 0.4233], ["O", 0.6535, 0.7765, 0.2025], ["Sc", 0.9132, 0.6008, 0.8762]]}, "structure_after_r2scan": {"lattice_angstrom": [[11.028, -0.096, 0.05], [-0.096, 11.098, 0.083], [0.05, 0.083, 11.51]], "sites_fractional": [["O", 0.5028, 0.2315, 0.3891], ["Nb", 0.2175, 0.4968, 0.4767], ["Nb", 0.8313, 0.8422, 0.7951], ["Nb", 0.9035, 0.41, 0.5841], ["O", 0.9253, 0.8475, 0.1325], ["O", 0.2877, 0.58, 0.6063], ["O", 0.1605, 0.8718, 0.6023], ["Nb", 0.356, 0.8358, 0.8891], ["Nb", 0.1757, 0.1508, 0.1934], ["Sc", 0.0788, 0.762, 0.0336], ["O", 0.4331, 0.8938, 0.5338], ["N", 0.5633, 0.6186, 0.4945], ["Nb", 0.7641, 0.4552, 0.0464], ["Sc", 0.9263, 0.1416, 0.6947], ["O", 0.8792, 0.3902, 0.1723], ["O", 0.3733, 0.7292, 0.7546], ["O", 0.4623, 0.8697, 0.0144], ["O", 0.8923, 0.9573, 0.688], ["Sc", 0.7697, 0.8025, 0.0536], ["O", 0.0257, 0.5982, 0.0774], ["Sc", 0.4779, 0.2974, 0.9223], ["Nb", 0.1349, 0.0342, 0.5758], ["O", 0.9169, 0.3466, 0.4301], ["O", 0.2242, 0.3458, 0.5458], ["N", 0.9381, 0.7899, 0.9091], ["Sc", 0.3003, 0.7654, 0.5939], ["O", 0.6953, 0.0245, 0.5462], ["Sc", 0.7608, 0.3853, 0.3148], ["O", 0.9077, 0.2003, 0.8607], ["Nb", 0.6863, 0.662, 0.6139], ["N", 0.2382, 0.491, 0.1258], ["O", 0.8332, 0.6864, 0.7305], ["Sc", 0.754, 0.3024, 0.8264], ["N", 0.3466, 0.2242, 0.7868], ["O", 0.1149, 0.0982, 0.7262], ["N", 0.9842, 0.0804, 0.5154], ["N", 0.4773, 0.9503, 0.79], ["Nb", 0.0782, 0.4795, 0.1954], ["O", 0.3374, 0.1587, 0.2606], ["O", 0.6673, 0.8275, 0.6643], ["N", 0.0867, 0.5401, 0.836], ["Sc", 0.2063, 0.1345, 0.8755], ["Sc", 0.6768, 0.6613, 0.3345], ["O", 0.7692, 0.1909, 0.3627], ["O", 0.5946, 0.4937, 0.2797], ["N", 0.4626, 0.1369, 0.037], ["Nb", 0.4904, 0.2122, 0.1751], ["O", 0.667, 0.2477, 0.1776], ["O", 0.9934, 0.8131, 0.4086], ["Nb", 0.4172, 0.0805, 0.4181], ["O", 0.7723, 0.7573, 0.4639], ["N", 0.086, 0.0491, 0.2945], ["Sc", 0.4236, 0.5464, 0.7282], ["N", 0.7654, 0.6158, 0.011], ["O", 0.2464, 0.707, 0.9614], ["N", 0.1422, 0.3262, 0.9346], ["O", 0.8095, 0.552, 0.5516], ["N", 0.1514, 0.817, 0.1985], ["N", 0.2723, 0.1136, 0.4968], ["Nb", 0.0091, 0.8944, 0.2671], ["N", 0.3708, 0.4696, 0.8848], ["N", 0.4912, 0.1248, 0.5829], ["O", 0.6766, 0.982, 0.0964], ["O", 0.826, 0.5689, 0.3168], ["O", 0.0359, 0.5219, 0.5519], ["Nb", 0.2882, 0.778, 0.2892], ["Sc", 0.9573, 0.1814, 0.362], ["Sc", 0.5246, 0.8886, 0.1795], ["Sc", 0.6594, 0.2029, 0.516], ["N", 0.8924, 0.407, 0.9507], ["O", 0.4547, 0.3626, 0.1114], ["Nb", 0.7399, 0.0841, 0.2211], ["Sc", 0.8367, 0.9269, 0.5011], ["O", 0.413, 0.7017, 0.21], ["Nb", 0.0288, 0.3819, 0.8246], ["O", 0.7085, 0.887, 0.8998], ["Nb", 0.5427, 0.96, 0.6402], ["O", 0.3721, 0.9236, 0.3092], ["N", 0.4644, 0.3906, 0.6126], ["O", 0.6739, 0.3814, 0.4698], ["Nb", 0.3628, 0.2492, 0.6284], ["O", 0.6412, 0.3888, 0.9444], ["O", 0.6163, 0.1801, 0.8491], ["Nb", 0.2256, 0.5077, 0.9532], ["N", 0.0986, 0.5436, 0.3402], ["O", 0.2403, 0.95, 0.8919], ["O", 0.5616, 0.0463, 0.2748], ["O", 0.1245, 0.115, 0.0421], ["O", 0.7879, 0.2521, 0.644], ["O", 0.8387, 0.9802, 0.3227], ["Sc", 0.9397, 0.6333, 0.4324], ["O", 0.0226, 0.31, 0.6671], ["O", 0.6026, 0.583, 0.7308], ["O", 0.8568, 0.4482, 0.748], ["Sc", 0.9734, 0.2552, 0.0485], ["Sc", 0.5781, 0.0237, 0.9309], ["Nb", 0.5157, 0.4577, 0.4592], ["N", 0.0849, 0.2884, 0.2158], ["N", 0.3592, 0.4749, 0.3747], ["O", 0.8794, 0.133, 0.1428], ["Sc", 0.4126, 0.5118, 0.2056], ["O", 0.2506, 0.7116, 0.432], ["O", 0.658, 0.7749, 0.2016], ["Sc", 0.9045, 0.6, 0.874]]}, "notes_on_the_results": {"known_limit": "Against 12 measured cases on GaN and SiC, ten of this method's conduction edges were within about 0.8 eV, as often high as low. MgO's was about 3 eV too low, and that of an oxide of Al and Ti 1.5 eV too high. So a change in the barrier for electrons between insulators was no better than predicting none. "}, "run_times": ["r²SCAN and HSE06 on the channel's crystal in our DFT code (4 atoms): 11 s on 16 vCPUs (Intel Xeon).", "melt, quench and vibrations of the glass with PET-MAD, 6 runs (104 atoms): 2,026 to 2,110 s each on 4 vCPUs (AMD EPYC).", "r²SCAN relaxation of the glass in our DFT code, 6 runs (104 atoms): 178 to 397 s each on 16 vCPUs (AMD EPYC, Intel Xeon).", "levels of the glass in our DFT code, once with HSE06 and twice with dielectric-dependent PBE0, 6 runs (104 atoms): 234 to 403 s each on 16 vCPUs (AMD EPYC, Intel Xeon).", "melt and quench of the insulator on the channel with PET-MAD, 10 runs (291 atoms): 826 to 1,740 s each on 16 vCPUs (AMD EPYC, Intel Xeon).", "r²SCAN relaxation of the stack in our DFT code, 10 runs (381 atoms): 379 to 736 s each on 16 vCPUs (AMD EPYC, Intel Xeon)."]}